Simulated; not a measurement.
{"formula": "Ba4LaS5", "space_group": "I4/m", "property": "relaxed structure and formation energy", "method": {"name": "r²SCAN+rVV10", "program": "dft"}, "notes": ["A learned potential took the relaxation's first steps, and DFT finished it. No distortion of lower symmetry was looked for, except any that an order of spins or orbitals brings, so the crystal may be unstable against one.", "The hull is built from a list of measured and predicted phases of these elements, in the same method. Most of those were relaxed by a learned potential and then loosely by DFT, which in a few left the potential's cell as it was.", "The states at the Fermi level are averaged over about 0.1 eV.", "A label such as S1 counts that element's sites, in the structure's order.", "The formation energy is relative to bcc Ba, double hcp La and orthorhombic S₈.", "Our list of phases has no other structure of this formula, so none was compared."], "values": {"formation_energy_eV_per_atom": -2.42, "energy_above_hull_meV_per_atom": 32, "cohesive_energy_eV_per_atom": 5.27, "band_gap_eV": 0.0, "states_at_fermi_level_per_eV_per_atom": 0.26, "unenhanced_sommerfeld_coefficient_mJ_per_K2_per_mol_of_atoms": 0.62, "density_g_per_cm3": 4.59, "volume_Å3_per_atom": 30.69, "magnetic_order": "none", "dimensions_of_bonding": 3, "is_polar": false, "nearest_neighbours_Å": {"La–S": 2.95, "Ba–S": 3.13}, "neighbours": {"Ba": "6 S at 3.13 to 3.28 Å [BaS₆ octahedron, angles 83 to 94°]", "La": "6 S (4 at 2.95 and 2 at 3.13 Å) [LaS₆ octahedron]", "S1": "4 Ba at 3.13 Å and 2 La at 3.13 Å", "S2": "1 La at 2.95 Å and 5 Ba at 3.14 to 3.28 Å"}, "lowest_mixture_of_other_formulas": [{"formula": "BaS", "space_group": "Fm-3m", "share_of_atoms": 0.8, "formation_energy_eV_per_atom": -2.448, "structure_is_from": "the Materials Project"}, {"formula": "LaS", "space_group": "Fm-3m", "share_of_atoms": 0.2, "formation_energy_eV_per_atom": -2.466, "structure_is_from": "the Materials Project"}], "energy_above_that_mixture_meV_per_atom": 32}, "structure": {"cell": {"a": 9.897, "c": 6.265}, "sites": [["Ba", "8h", 0.1992, 0.4036, 0], ["La", "2a", 0, 0, 0], ["S", "2b", 0, 0, 0.5], ["S", "8h", 0.095, 0.7177, 0]], "relaxed_in": "r²SCAN+rVV10", "before_relaxation": {"source": "a calculated one from the Alexandria database", "space_group": "I4/m", "cell": {"a": 9.983, "c": 6.325}, "sites": [["Ba", "8h", 0.1998, 0.4031, 0], ["La", "2a", 0, 0, 0], ["S", "2b", 0, 0, 0.5], ["S", "8h", 0.0939, 0.7193, 0]]}}, "notes_on_the_results": {"notes": ["Through its 6 S, Ba shares edges with 9 Ba and 3 La, and corners with 5 Ba (Ba–S–Ba 173 to 180°) and 1 La. Through its 6 S, La shares edges with 12 Ba, and corners with 4 Ba and 2 La (La–S–La 180°).", "The relaxed crystal is itself among the listed phases, one from Alexandria.", "No lower state came from starting with parallel spins."], "on_the_method": {"known_error": "On compounds with a large volume per atom in our tests, it missed measured formation enthalpies by 0.06 eV per atom and volumes by 1.7% on average. Its competing phases and elements may have used any of our builds. Put on one zero, their energies agreed within 0.13 meV per atom in nine of ten, but about one magnetic run in fifty ended in another state."}}, "run_times": {"relaxation_and_ground_state": ["The learned potential PET-MAD, first guess at the structure, which DFT may not use (10 atoms): 9 s on 4 vCPUs (Intel Xeon).", "r²SCAN+rVV10 single point, 2 runs (10 atoms): 8 s (108 k-points, light settings) and 13 s (32 k-points, spin-polarised) on 4 vCPUs (AMD EPYC).", "r²SCAN+rVV10 single point, 3 runs (10 atoms): from 7 s (108 k-points, spin-polarised, light settings) to 8 s (320 k-points) on 16 vCPUs (AMD EPYC), summing to 22 s.", "r²SCAN+rVV10 relaxation (10 atoms, 160 k-points, 4 steps): 9 s on 16 vCPUs (AMD EPYC).", "r²SCAN+rVV10 single point with band energies (10 atoms, 160 k-points, bands at 112 k-points): 13 s on 16 vCPUs (AMD EPYC).", "Together these used 14 vCPU-minutes."]}}